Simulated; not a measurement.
{"reaction": "[VOCl(OH)(H₂O)₃]⁺ + H⁺ + e⁻ ⇌ [VOCl(H₂O)₄]⁺", "what": "Reduction of V(V) with 1 × chloride, at a net charge of +1, to V(IV), with a proton for each electron", "ligand": {"name": "chloride", "as_a_neutral_molecule": "HCl", "SMILES_without_its_movable_protons,_and_with_its_donors_numbered": "[Cl-:1]"}, "about": "An equilibrium in water at 25 °C and infinite dilution, of the sort that decides what wet etches, cleans and polishes dissolve and keep in solution. A complex here has one central atom, and is given in its lowest form found, with whatever number of bound waters that has. Ions and ligands are crossed to fill series, so many of these species would really precipitate, polymerise or react further, or form too slowly to be seen, and none of that is considered.", "series": ["Reduction of M(V) with 1 × chloride, at a net charge of +1, to M(IV), with a proton for each electron", "Reduction of V(V) with 1 × L, at a net charge of +1, to V(IV), with a proton for each electron", "Reduction of V(V) with n × chloride, at a net charge of +1, to V(IV), with a proton for each electron", "Reduction of V(V) with 1 × chloride, at a net charge of q, to V(IV), with a proton for each electron"], "method": {"solvent": "There are two models of the water, both inside a continuum. The fuller one gives each solute 12 explicit outer waters, beyond any that are bound to its centre. The other has no outer waters. The continuum has no hydrogen bonds, and hydrates small or highly charged ions too weakly, so without outer waters a reaction that neutralises charge is often too favourable by many powers of ten.", "structures": "The learned potential OrbMol-v2, with a cheap continuum and corrections from DFT, searched the number of bound waters, the donors, the protons' places, the shape and the conformation. The lowest forms were then relaxed in B3LYP-D4 by PySCF, in C-PCM water with SMD's radii, with def2-SVP on H to F, def2-TZVP on heavier atoms (less the main groups' f functions), and diffuse functions on N, chalcogens and halogens. They were ranked by their free energy in ωB97M-V, the main method, less 8 kJ/mol for each bound water, which is our estimate of its gain from outer waters. The lowest was given outer waters, as were any close second and any likely form with one or two more bound waters, which may last only among outer ones. The lowest of those was then taken, by that method and the potential's vibrations, or by DFT's own where those were in doubt. It's used in every method. The model with no outer waters uses the form from which that cluster was begun, which needn't be its own lowest. Except under its clusters, a species is described below as it is with no outer waters.", "outer_waters": "The learned potential searched about 250 arrangements of the outer waters on that form, and B3LYP-D4 relaxed the whole of the likeliest cluster in which the solute keeps its protons and ligands. Its vibrations are from one-sided differences of DFT's forces, less the potential's estimate of their anharmonic error. A solute X has the chemical potential of X(H₂O)₁₂, less that of (H₂O)₁₂ at a twelfth of the liquid's concentration. One minimum so stands for the liquid's many arrangements. Bound waters may come off as it relaxes, which leaves more than 12 outer ones, and those further ones are subtracted at water's own chemical potential. The solute's conformation isn't searched again among the waters, so it may keep an inner hydrogen bond that they would really open. A free ligand, or an ion with only water's ligands, usually has the mean of two or three independent searches. Any CCSD(T) value with outer waters is ωB97M-V's, plus what CCSD(T) changes in the reaction without them, in which each proton is for this counted as H₃O⁺ less H₂O. There is none if a species has another form among the waters.", "free_energies": "All methods share the terms for nuclear motion: a rigid rotor with B3LYP-D4's unscaled harmonic vibrations, from differences of its forces, with Grimme's free-rotor entropy for modes under about 100 cm⁻¹. Small imaginary wavenumbers, which waters' nearly free turns often give, count as real. The terms include the spin's multiplicity and the symmetry number, which for a complex and its clusters is that of its donors on the nearest ideal polyhedron, halved if it's chiral and its ligand isn't. A linear complex has the whole molecule's, if that is larger. Other forms, conformers and orbital degeneracy aren't counted. Solutes are at 1 mol/L, and water is the pure liquid.", "stand_ins": "So it searched again, with a closed-shell element standing in for the centre, for the outer waters of [VOCl(OH)(H₂O)₃]⁺. DFT relaxed both results with the real element, and the second was taken if it was clearly lower or a new form.", "energies": "Final energies are single points by PySCF, in the def2-TZVPD basis with density fitting, in SMD's continuum of water at 25 °C, with SMD18's radii for Br and I and at least 2 Å for each metal. Elements past Kr have def2's scalar-relativistic core potentials, and there is no other relativity, no spin–orbit coupling and no counterpoise correction. The second continuum is C-PCM, with 1.2 times the van der Waals radii (1.32 Å for H, and at least 2.4 Å for metals) and no surface tensions. The values in a vacuum are on the same structures. There most ions with two or more negative charges don't bind their last electrons, which only the basis holds in. Open shells are unrestricted. Several fillings of the centre's open shell were tried where its levels lie close.", "water": "With outer waters, a water molecule's chemical potential is the step from (H₂O)₁₂ to (H₂O)₁₃, by the means of about 16 searches of each. Without them, it's that of one molecule in the continuum, at 55.34 mol/L.", "electrons": "The electron is at the standard hydrogen electrode, with H₂ gas at 1 bar calculated in the same method.", "properties": "Charges, spins and Wiberg's bond orders are of ωB97M-V's orbitals in SMD, in intrinsic atomic orbitals that are built on the free atoms' Hartree–Fock orbitals. The frontier levels are that calculation's too, where the lowest empty one is often a diffuse state, and the dipole is about the centre of mass.", "tests": "Of 464 species that were searched again with twice the starts, 13 came out over 14 kJ/mol lower with outer waters, which is 2.5 powers of ten in a constant, and 13 as much higher. The largest fall was 25 kJ/mol. Of 925 searches of outer waters on ions that had several, 1 ended over 25 kJ/mol above their middle one, or the lower of two. Such a stray is left out, but wouldn't be noticed in a complex with a ligand, which nearly always has only one. In 189 reactions with no outer waters, ωB97M-V/def2-QZVPPD was 2.9 kJ/mol from the main method on average (4.2% of their free energies' mean size). In 189 reactions with no outer waters, ωB97M-V by Psi4 was 0.9 kJ/mol from the main method on average (1.3% of their free energies' mean size).", "runs": "The runs below include those on rival forms, whose warnings needn't apply to the forms that are used."}, "results": [{"model": "with 12 outer waters", "equation": "[VOCl(OH)(H₂O)₃]⁺ + H⁺ + e⁻ ⇌ [VOCl(H₂O)₄]⁺", "known_error": "Against 76 potentials that were measured, or follow from measured constants, ωB97M-V's values with 12 outer waters were 0.20 V off on average (34% of their mean size), with a mean error of +0.12. The other methods' average misses were: PBE0-D3(BJ) 0.19, r²SCAN-D4 0.31, CCSD(T) 0.08 (on 12). Between like-charged cases that differ only in the ion or the ligand, the 104 changes were off by 35% of their measured mean size, and 96% of the 83 of 0.2 V or more had the right sign. Within one oxidation state, the 46 changes were off by 14% of their measured mean size, and 100% of the 35 of 0.2 V or more had the right sign. The check of ωB97M-V, whose marks were 0.3 V, 50% and 85%, was passed. For the 6 with this case's charges, the mean error was +0.16, with a standard deviation of 0.28. For the 6 with this ligand, the mean error was +0.02, with a standard deviation of 0.19. Too few have this ion to give an error for those.", "scatter": "Independent searches of one solute's outer waters scatter by about 6 kJ/mol, which here is a standard deviation of about 0.08 in the value.", "standard potential against the hydrogen electrode, in V": {"ωB97M-V": 1.58, "PBE0-D3(BJ)": 1.4, "r²SCAN-D4": 0.77}, "agreement": "The 3 methods agree in sign, and span 0.81, or 51% of ωB97M-V's value. They share the structures and the model of the water, whose errors aren't in that spread."}, {"model": "with no outer waters", "equation": "[VOCl(OH)(H₂O)₃]⁺ + H⁺ + e⁻ ⇌ [VOCl(H₂O)₄]⁺", "known_error": "Against 76 potentials that were measured, or follow from measured constants, ωB97M-V's values with no outer waters were 0.47 V off on average (83% of their mean size), with a mean error of +0.43. The other methods' average misses were: PBE0-D3(BJ) 0.36, r²SCAN-D4 0.27, LC-ωPBE-D3(BJ) 0.44, CCSD(T) 0.29 (on 12). Between like-charged cases that differ only in the ion or the ligand, the 104 changes were off by 29% of their measured mean size, and 99% of the 83 of 0.2 V or more had the right sign. Within one oxidation state, the 46 changes were off by 18% of their measured mean size, and 100% of the 35 of 0.2 V or more had the right sign. The check of ωB97M-V, whose marks were 0.3 V, 50% and 85%, was missed. For the 6 with this case's charges, the mean error was +0.26, with a standard deviation of 0.21. For the 6 with this ligand, the mean error was +0.51, with a standard deviation of 0.38. Too few have this ion to give an error for those.", "standard potential against the hydrogen electrode, in V": {"ωB97M-V": 1.65, "PBE0-D3(BJ)": 1.46, "r²SCAN-D4": 0.85, "LC-ωPBE-D3(BJ)": 1.67}, "agreement": "The 4 methods agree in sign, and span 0.82, or 50% of ωB97M-V's value. They share the structures and the model of the water, whose errors aren't in that spread.", "in_another_continuum": {"ωB97M-V in C-PCM": 1.68}}], "change_per_unit_of_pH_V": -0.059, "free_energy's_parts_kJ_per_mol, with H₂ as the reductant": {"ωB97M-V energy in a vacuum": -172.6, "ωB97M-V SMD solvation": -9.6, "B3LYP-D4 nuclear motion, with spin and symmetry": 23.0, "total with no outer waters": -159.2, "ωB97M-V change to the model with outer waters": 6.3, "total with 12 outer waters": -152.9}, "species": [{"species": "[VOCl(OH)(H₂O)₃]⁺", "spin": "singlet", "coordination_number": 6, "shape": "distorted octahedral", "opposite_each_other": ["Cl and H₂O", "H₂O and O", "H₂O and OH"], "bonds_to_the_centre": [{"donor": "Cl", "B3LYP-D4_lengths_Å": [2.244], "ωB97M-V_bond_orders": [0.79]}, {"donor": "O", "B3LYP-D4_lengths_Å": [1.562], "ωB97M-V_bond_orders": [2.19]}, {"donor": "OH", "B3LYP-D4_lengths_Å": [1.76], "ωB97M-V_bond_orders": [1.13]}, {"donor": "H₂O", "B3LYP-D4_lengths_Å": [2.076, 2.108, 2.287], "ωB97M-V_bond_orders": [0.33, 0.3, 0.16]}], "ωB97M-V_charges_e": {"V": 1.4, "Cl": -0.41, "H₂O, on average": 0.18, "O": -0.33, "OH": -0.21}, "most_positive_proton": {"on": "O", "ωB97M-V_charge_e": 0.454, "B3LYP-D4_bond_length_Å": 0.973}, "ωB97M-V_levels_eV": {"highest filled": -11.065, "lowest empty": -1.722}, "ωB97M-V_dipole_D": 15.4, "ωB97M-V_SMD_solvation_energy_kJ_per_mol": -389.7, "B3LYP-D4_zero_point_energy_kJ_per_mol": 246.7, "symmetry_number": 0.5, "searched": {"relaxations by the learned potential": 264, "constitutions ranked by DFT": 12, "forms that DFT began to relax": 6}, "other_forms": [{"form": "[VOCl(OH)(H₂O)₂]⁺", "spin": "singlet", "shape": "square pyramidal", "donors": {"Cl": 1, "H₂O": 2, "O": 1, "OH": 1}, "free_energy_above_it_with_no_outer_waters_kJ_per_mol": {"ωB97M-V": 19.6, "PBE0-D3(BJ)": 15.0, "r²SCAN-D4": 21.5, "LC-ωPBE-D3(BJ)": 14.9}}], "B3LYP-D4_harmonic_wavenumbers_cm⁻¹": "96 124 138 159 174 185 216 221 246 258 260 282 318 326 367 370 392 459 511 521 594 694 711 750 779 1082 1554 1585 1595 3696 3714 3721 3745 3794 3795 3823", "B3LYP-D4_atoms_Å": "V 0.000 0.000 0.000; Cl 1.814 0.097 1.317; O -0.889 -1.287 1.364; O 0.392 -1.167 -0.962; O -0.889 1.400 1.574; O 0.291 1.397 -1.030; O -2.014 0.113 -0.613; H -1.459 -0.881 2.041; H -1.346 -2.077 1.027; H -1.624 1.968 1.287; H -0.276 1.982 2.053; H 0.048 2.273 -0.672; H -2.256 0.930 -1.082; H -2.703 -0.036 0.058", "its_clusters_with_outer_waters": [{"hydrogen_bonds_given_to_the_outer_waters": 6, "hydrogen_bonds_taken_from_them": 3, "ωB97M-V_charge_on_them_e": 0.52, "B3LYP-D4_bonds_to_the_centre_Å": {"Cl": [2.37], "O": [1.57], "OH": [1.743], "H₂O": [1.971, 2.025, 2.356]}, "ωB97M-V_chemical_potential_less_that_with_no_outer_waters_kJ_per_mol": -33.0}], "the_first_cluster's_B3LYP-D4_atoms_Å": "V 0.000 0.000 0.000; Cl 2.348 0.030 0.318; O -0.170 -0.894 1.748; O -0.097 -1.341 -0.811; O 0.155 1.833 1.472; O 0.037 1.191 -1.271; O -1.970 0.391 0.258; H -0.291 -0.477 2.649; H -0.121 -1.914 1.822; H -0.675 2.190 1.891; H 0.796 1.727 2.191; H 0.157 2.182 -1.075; H -2.234 1.323 -0.019; H -2.344 0.249 1.172; O -2.620 2.900 -0.253; H -1.879 3.330 -0.712; H -2.494 3.132 0.697; O 0.534 3.665 -0.614; H 1.500 3.603 -0.809; H 0.470 3.366 0.316; O -0.720 -4.138 4.414; H -0.346 -3.380 4.926; H -1.682 -4.058 4.508; O -1.995 4.608 4.566; H -1.084 4.904 4.722; H -2.265 4.204 5.406; O 0.084 -3.430 1.896; H 1.067 -3.434 1.914; H -0.206 -3.732 2.794; O -2.131 2.879 2.431; H -2.099 3.477 3.216; H -2.634 2.080 2.693; O -3.003 0.270 2.737; H -3.805 -0.224 2.961; H -2.315 0.017 3.395; O 0.495 -1.973 5.598; H 0.554 -1.924 6.564; H 1.433 -2.024 5.265; O 2.985 -2.147 4.577; H 2.951 -2.374 3.617; H 3.462 -1.304 4.620; O -0.685 -0.018 4.177; H -0.270 -0.685 4.787; H -0.359 0.851 4.455; O 2.793 -2.823 1.897; H 2.746 -2.009 1.358; H 3.522 -3.340 1.521; O 3.164 2.983 -1.094; H 3.852 3.417 -0.565; H 3.068 2.098 -0.695"}, {"species": "[VOCl(H₂O)₄]⁺", "spin": "doublet", "spins_tried": ["doublet"], "ωB97M-V_⟨S²⟩": 0.768, "coordination_number": 6, "shape": "distorted octahedral", "opposite_each_other": ["Cl and H₂O", "H₂O and H₂O", "H₂O and O"], "bonds_to_the_centre": [{"donor": "Cl", "B3LYP-D4_lengths_Å": [2.321], "ωB97M-V_bond_orders": [0.6]}, {"donor": "O", "B3LYP-D4_lengths_Å": [1.579], "ωB97M-V_bond_orders": [2.14]}, {"donor": "H₂O", "B3LYP-D4_lengths_Å": [2.058, 2.061, 2.1, 2.301], "ωB97M-V_bond_orders": [0.34, 0.33, 0.29, 0.15]}], "ωB97M-V_charges_e": {"V": 1.36, "Cl": -0.58, "H₂O, on average": 0.17, "O": -0.47}, "ωB97M-V_spin_on_the_centre": 1.14, "most_positive_proton": {"on": "O", "ωB97M-V_charge_e": 0.448, "B3LYP-D4_bond_length_Å": 0.972}, "ωB97M-V_levels_eV": {"highest filled": -10.048, "lowest empty": 0.021}, "ωB97M-V_dipole_D": 15.08, "ωB97M-V_SMD_solvation_energy_kJ_per_mol": -399.3, "B3LYP-D4_zero_point_energy_kJ_per_mol": 273.1, "symmetry_number": 1, "searched": {"relaxations by the learned potential": 132, "constitutions ranked by DFT": 6, "forms that DFT began to relax": 7}, "other_forms": [{"form": "[VOCl(H₂O)₃]⁺", "spin": "doublet", "shape": "square pyramidal", "donors": {"Cl": 1, "O": 1, "H₂O": 3}, "free_energy_above_it_with_no_outer_waters_kJ_per_mol": {"ωB97M-V": 13.1, "PBE0-D3(BJ)": 8.4, "r²SCAN-D4": 12.9, "LC-ωPBE-D3(BJ)": 9.1}}], "B3LYP-D4_harmonic_wavenumbers_cm⁻¹": "91 107 117 122 131 142 159 172 186 197 207 235 253 262 307 359 372 388 420 435 443 469 561 659 664 690 1044 1555 1577 1582 1584 3725 3727 3731 3755 3799 3801 3810 3831", "B3LYP-D4_atoms_Å": "V 0.000 0.000 0.000; Cl -2.267 0.011 0.498; O -0.420 0.739 -1.875; O 1.999 0.580 -0.275; O 0.057 2.253 0.466; O 0.428 -0.091 2.014; O 0.285 -1.506 -0.377; H 1.287 0.264 2.304; H 0.240 1.324 -2.286; H -0.552 2.807 -0.049; H -0.087 2.501 1.393; H -1.293 1.133 -2.046; H 2.502 0.121 -0.969; H 2.135 1.533 -0.408; H -0.236 0.218 2.655", "its_clusters_with_outer_waters": [{"hydrogen_bonds_given_to_the_outer_waters": 8, "hydrogen_bonds_taken_from_them": 2, "ωB97M-V_charge_on_them_e": 0.54, "B3LYP-D4_bonds_to_the_centre_Å": {"Cl": [2.393], "O": [1.586], "H₂O": [2.031, 2.033, 2.052, 2.371]}, "ωB97M-V_chemical_potential_less_that_with_no_outer_waters_kJ_per_mol": -26.7}], "the_first_cluster's_B3LYP-D4_atoms_Å": "V 0.000 0.000 0.000; Cl -2.180 -0.087 0.982; O -0.761 0.515 -1.812; O 1.810 0.636 -0.728; O -0.258 2.336 0.310; O 0.845 0.175 1.840; O 0.194 -1.558 -0.226; H 1.691 0.703 1.841; H -0.149 1.048 -2.388; H -1.181 2.620 0.148; H -0.050 2.721 1.198; H -1.694 0.839 -1.982; H 1.770 1.160 -1.573; H 2.382 1.115 -0.066; H 0.289 0.520 2.601; O 2.277 1.862 -5.463; H 3.131 2.318 -5.530; H 1.721 2.286 -6.136; O -1.980 4.800 -1.901; H -2.292 5.651 -1.557; H -2.343 4.135 -1.287; O 1.183 1.938 -2.954; H 1.060 2.869 -2.649; H 1.579 1.952 -3.859; O 0.691 4.189 -1.507; H -0.201 4.554 -1.720; H 0.482 3.519 -0.813; O -3.067 2.801 0.033; H -3.048 1.929 0.482; H -3.613 3.373 0.595; O 0.246 3.612 2.684; H 1.180 3.914 2.545; H -0.287 4.418 2.757; O 2.786 4.254 2.017; H 3.402 4.680 2.633; H 2.745 4.838 1.211; O 2.499 5.752 -0.206; H 1.841 5.232 -0.736; H 3.294 5.796 -0.759; O -0.499 1.254 3.842; H -1.448 1.147 3.672; H -0.289 2.175 3.553; O 3.047 1.608 1.394; H 3.024 2.568 1.627; H 3.948 1.270 1.617; O 5.507 0.551 1.970; H 6.226 0.928 1.437; H 5.789 0.688 2.888; O -3.156 1.478 -2.410; H -3.364 2.034 -1.630; H -3.857 0.809 -2.441"}], "run_times": ["a search by a learned potential (OrbMol-v2, with a cheap continuum), with single points by B3LYP-D4 in C-PCM water in PySCF, 2 runs (3 to 17 atoms): 18 to 173 s each on 8 vCPUs (AMD EPYC).", "relaxation of the likeliest forms by B3LYP-D4 in C-PCM water, in PySCF, 2 runs (14 to 15 atoms): 309 to 760 s each on 8 vCPUs (AMD EPYC).", "a search by a learned potential (OrbMol-v2, with a cheap continuum), with single points and forces by B3LYP-D4 in C-PCM water in PySCF, 2 runs (15 to 17 atoms): 187 to 210 s each on 8 vCPUs (AMD EPYC, Intel Xeon).", "relaxation of the likeliest forms by B3LYP-D4 in C-PCM water, in PySCF (3 atoms): 17 s on 4 vCPUs (AMD EPYC).", "vibrations by B3LYP-D4 in C-PCM water, in PySCF, 3 runs (2 to 11 atoms): 5 to 270 s each on 4 vCPUs (AMD EPYC, Intel Xeon).", "def2-TZVPD single points in PySCF, in four functionals in SMD water, and in ωB97M-V also in C-PCM and a vacuum, 10 runs (2 to 15 atoms): 5 to 620 s each on 4 vCPUs (AMD EPYC).", "vibrations by B3LYP-D4 in C-PCM water, in PySCF, 3 runs (12 to 15 atoms): 105 to 341 s each on 16 vCPUs (AMD EPYC, Intel Xeon).", "a search for forms with more bound waters by a learned potential (OrbMol-v2, with a cheap continuum), with single points by B3LYP-D4 in C-PCM water in PySCF (17 atoms): 46 s on 8 vCPUs (AMD EPYC).", "a search of outer waters by a learned potential (OrbMol-v2, with a cheap continuum), 2 runs (50 to 51 atoms): 829 to 1,357 s each on 32 vCPUs (AMD EPYC).", "relaxation with outer waters by B3LYP-D4 in C-PCM water, in PySCF, 3 runs (50 to 51 atoms): 938 to 1,261 s each on 16 vCPUs (AMD EPYC).", "a search of outer waters by a learned potential (OrbMol-v2, with a cheap continuum), with a closed-shell stand-in for the centre (50 atoms): 1,335 s on 32 vCPUs (AMD EPYC).", "vibrations with outer waters by B3LYP-D4 in C-PCM water, in PySCF, 5 runs (50 to 51 atoms): 1,441 to 2,089 s each on 32 vCPUs (AMD EPYC, Intel Xeon).", "def2-TZVPD single points in PySCF, in three functionals in SMD water, 2 runs (50 to 51 atoms): 1,097 to 1,706 s each on 16 vCPUs (AMD EPYC, Intel Xeon).", "relaxation by B3LYP-D4 in C-PCM water, in PySCF (2 atoms): 17 s on 4 vCPUs (AMD EPYC)."]}